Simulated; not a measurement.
{"formula": "BaCr6S8", "space_group": "R-3", "property": "electric field gradients and quadrupole couplings", "method": {"name": "r²SCAN", "program": "dft", "known_error": "In our tests on 74 crystals, none a known magnet or with a U, 83 quadrupole couplings lay typically 10% from the measured ones, but small ones can be far off, and in four salts with nearly degenerate d orbitals Fe's Mössbauer splittings were mostly 1.6 to 3 times too large."}, "notes": ["The gradients are for atoms at rest. Vzz is the tensor's principal value of largest size. A coupling is the size of eQVzz/h, for the isotope's tabulated quadrupole moment Q (Stone, IAEA, INDC(NDS)-0833, 2021). A site's number counts its element's sites in the structure's order.", "The remaining notes are on the crystal's structure and ground state.", "r²SCAN can choose the wrong magnetic order, or give one to a crystal that really has none.", "r²SCAN puts the magnetic metals Cr, Fe and Co too low in energy beside many of their compounds, so this crystal's energy above the hull may be too high."], "caution": "Some of these results are doubtful; see the notes after them.", "structure": {"cell": {"a": 9.369, "c": 11.581}, "sites": [["Ba", "3a", 0, 0, 0], ["Cr", "18f", 0.0158, 0.1919, 0.3963], ["S", "6c", 0, 0, 0.2623], ["S", "18f", 0.0278, 0.3073, 0.584]], "relaxed_in": "r²SCAN", "starting_structure": "a calculated one from the Alexandria database"}, "values": {"sites": {"Ba": {"Vzz_1e21_V_per_m2": -8.44, "asymmetry": 0.23, "isotope": "137Ba", "quadrupole_coupling_size_MHz": 48.1, "highest_NQR_line_MHz": 24.3}, "Cr": {"Vzz_1e21_V_per_m2": -1.89, "asymmetry": 0.77, "isotope": "53Cr", "quadrupole_coupling_size_MHz": 6.84, "highest_NQR_line_MHz": 3.74}, "S1": {"Vzz_1e21_V_per_m2": 1.1, "asymmetry": 0.88, "Vzz_axis": "at 29° to its shortest bond (to Cr)", "isotope": "33S", "quadrupole_coupling_size_MHz": 1.85, "highest_NQR_line_MHz": 1.04}, "S2": {"Vzz_1e21_V_per_m2": 3.74, "asymmetry": 0.87, "isotope": "33S", "quadrupole_coupling_size_MHz": 6.28, "highest_NQR_line_MHz": 3.51}}}, "ground_state": {"method": "r²SCAN", "program": "dft", "energy_above_hull_meV_per_atom": 16, "magnetic_order": "antiferromagnetic"}, "notes_on_the_results": {"notes": ["By Löwdin's projections, S1's p orbital along the axis of Vzz holds 1.54 electrons, and the two across it 1.57 each on average; S2's p orbital along the axis of Vzz holds 1.53 electrons, and the two across it 1.61 each on average. These counts move charge from anions to cations, so they compare only between sites with like neighbours, and to about 0.03 electron. In our tests an imbalance of under 0.2 electron followed the gradient poorly.", "The gradients are those of the magnetic state, whose order, uneven filling of the orbitals or slight distortion can give a site a gradient or an asymmetry that the structure's symmetry forbids. Where it makes a site's atoms differ, the largest is given. Vzz runs from ±2.66 to 3.74 at S2 and from −1.89 to +1.68 at Cr. An NQR line leaves out the hyperfine field of that order, which would split it.", "Where the asymmetry is near 1, Vzz's sign and axis say little.", "The remaining notes are on the crystal's structure and ground state.", "In its magnetic order, a distortion strains the crystal by up to 0.8% and shifts atoms by up to 0.06 Å, which is averaged out in the structure that is given.", "Calculated moments can open a gap as narrow as this crystal's in one that is really a metal, as r²SCAN's do in TaSe₂, though a real gap may also be wider."]}, "run_times": {"this_property": ["r²SCAN single point with electric field gradients, 2 runs (30 atoms, spin-polarised): 84 s (5×5×5 k-mesh) and 2.3 min (6×6×6 k-mesh) on 16 vCPUs (AMD EPYC).", "r²SCAN single point (30 atoms, 210 k-points, spin-polarised): 3.6 min on 16 vCPUs (AMD EPYC).", "Together these used 1.9 vCPU-hours."]}}